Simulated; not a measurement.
{"film": "amorphous In–Ga–Zn oxide (In:Ga:Zn = 4:1:1)", "defect": "one added H", "method": "Plane-wave PAW DFT in VASP 6.6.1, with the potentials In_d, Ga_d_GW, Zn, O and H, at 450 eV, in a periodic amorphous cell of about 72 metal atoms, made self-consistent at the one k-point (¼, ¼, ¼). Each run begins with a rough one in PBEsol, which in a charged cell gives a BRMIX warning, as it starts from neutral atoms. Every run is a single point at a structure that r²SCAN relaxed in our DFT code, in a cell that a learned potential had quenched. A defect's structure is a minimum from a search about one site. It needn't be the lowest there, nor its charge the stable one. The cell has one defect for about 100 O, and a uniform background cancels any charge. Its O are matched to the perfect film's by the least movement, which also names any vacant site, and a distance from the defect is from the nearest of that site and its H. r²SCAN and LAK are meta-GGAs, and HSE06 is a screened hybrid. A shift is a core electron's binding energy, as XPS sees it, less its element's mean in the perfect cell. An initial-state shift has no hole, and is that of the depth of r²SCAN's 1s level, for the metals too. A shift with the hole comes from the cost in total energy of taking an electron from one atom's O 1s, In 3d, Ga 2p or Zn 2p shell and out of the cell, while the valence electrons relax, without spin, and the atoms and the other core electrons are held. That cost less the 1s level's depth is set against its mean over eight O, or two atoms of that metal, drawn at random from the perfect cell, and the difference is added to the initial-state shift. A defect's cell is aligned with the perfect one on the levels of the half of the atoms that lie furthest from the defect. The atoms described are any hydroxyl's O, the nearest metal to any H on metal and, where electrons are trapped, the nearby metal or pair of metals whose spheres gain most s electrons in r²SCAN. Beside an H, those must also match the metals that hold the electrons in our DFT code. If that leaves no O or no metal, the most changed one is added, which is that within 4 Å whose 1s level the defect moves most, up or down. In, Ga and Zn count as bonded to O within 2.65, 2.35 and 2.5 Å, and to H within 2.45, 2.2 and 2.25, and H to O within 1.3.", "film's_making": "The film is modelled by 7 cubic, periodic and stoichiometric cells of 174 atoms, with no surface and no hydrogen of their own. A learned potential cooled each from a melt, at 10 K/ps from 1,900 to 700 K, at no pressure. 1 more of this film's cells was dropped for beginning to crystallise. r²SCAN relaxed the cells to zero pressure, though a cube keeps a shear stress of about 1 GPa, and aged them: it put a vacancy (neutral, and +2) or a proton at each O, or a hydride beside each metal atom, relaxed, undid that and relaxed again, and kept any form that was over 0.04 eV lower with no O–O or metal–metal bond. A wider search can still find lower ones. A sputtered or ALD film isn't made so, and its structure may differ.", "known_errors": "An initial-state shift can have the wrong sign beside a defect: in our first 450 or so defects, r²SCAN's hole added 0.4 to 1.0 eV at a hydroxyl, and took 0.3 to 1.0 eV from a metal with trapped electrons, 0.2 ± 0.1 from a hydride's metal and 0.1 ± 0.2 from an O beside a vacancy. Beside a charged defect that was alone, with no free carriers, the shifts would be roughly 0.2 eV higher for each positive charge and lower for each negative one, which can be 100% of them, and that isn't added. The few drawn atoms leave the zero of the shifts with a hole unsure by about 0.04 eV, or 8% of a shift of 0.5 eV. In five defects' cells, a cutoff of 600 eV or four k-points moved r²SCAN's shifts by at most 0.01 eV, or 2% of their mean size. Between gases, such shifts were within about 5% of those of PySCF with all electrons, though each metal had only two or three gases. No larger cell was tried, and no second code has repeated a film.", "lab_check": "Against hydroxyls' measured O 1s shifts in eight crystalline hydroxides and oxyhydroxides, r²SCAN's were 14% (0.16 eV) off on average, mostly too small, which passes our bar of 25%. LAK's and HSE06's were 12% off. In amorphous InGaZnO₄, ZnGa₂O₄ and ZnAl₂O₄, seven separations of O 1s from a metal's line, less the same in that metal's own oxide, were 92% (0.23 eV) off in r²SCAN, which misses that bar, though the sources themselves scatter by 0.1 to 0.3 eV. The shifts of metal–metal bonds in GaSe and InSe had the right sign and were 33% too small, but are too few for a test. No shift at a vacancy or a hydride was checked.", "series": "XPS shifts: added H atoms in amorphous In–Ga–Zn oxide (In:Ga:Zn = 4:1:1)", "cell": {"name": "cell 1, site 98", "atoms_with_no_defect": "In48 Ga12 Zn12 O102", "side_Å": 13.16, "film's_density_g/cm³": 6.37}, "charge": "−1", "hydrogen_is": "a hydroxyl", "atoms_within_4_Å_of_the_defect_or_described_below,_by_their_numbers_in_this_cell,_xyz_in_Å": "H 174: 0.00 0.00 0.00; O 117: 0.99 -0.10 0.21; O 136: -1.47 0.22 -0.46; In 35: -0.62 0.65 -2.27; In 12: 0.82 -1.63 1.63; In 0: 1.59 1.91 0.57; O 154: 0.53 2.27 -1.37; O 169: -1.12 -1.00 2.26; O 98: -0.41 2.48 1.24; O 72: 0.13 -1.37 -2.46; In 7: -1.82 0.99 2.03; Ga 57: -2.68 -1.11 -0.84; O 119: 1.16 -2.98 -0.01; In 22: 1.98 -1.95 -1.70; O 74: -2.17 -2.58 0.15; O 87: 3.53 -1.18 -0.62; O 143: 1.77 -0.76 3.30; In 29: -0.96 3.73 -0.44; Ga 48: -2.38 -2.38 1.99; O 106: 1.92 2.35 2.57; In 39: -3.72 1.77 0.28", "about_this_form": ["Its H is bonded as at charge +1, and metals nearby trap the two further electrons. Except in Ga-rich films with no In, such forms nearly always lie over their site's form at +1 in HSE06, even with the Fermi level at the conduction edge.", "The film doesn't go back once this defect is undone, so its changes include a lasting rearrangement."], "atoms": [{"line": "O 1s of atom 117", "is": "a hydroxyl's O", "neighbours_(and_how_many_O_each_metal_has)": "In at 2.10 Å (5 O), In at 2.13 Å (5 O); H at 1.014 Å", "from_the_defect_Å": 1.01, "in_the_perfect_film": "In at 2.11 Å (5 O), In at 2.13 Å (5 O), In at 2.21 Å (5 O)", "moved_from_there_Å": 0.34, "initial-state_shift_in_r²SCAN_eV": 0.63, "of_which_the_change_from_the_perfect_film_eV": 0.56, "shift_with_the_hole_eV": {"r²SCAN": 1.21, "LAK": 1.35, "HSE06": 1.22}}, {"line": "In 3d of atom 7", "is": "a metal with a share of the trapped electrons", "neighbours": "O at 2.12, 2.14, 2.20 and 2.63 Å; nearest metal In at 2.69 Å", "from_the_defect_Å": 2.9, "in_the_perfect_film": "O at 2.06, 2.07, 2.12, 2.21 and 2.21 Å; nearest metal In at 3.15 Å", "moved_from_there_Å": 0.43, "s_electrons_gained_in_r²SCAN": 0.12, "initial-state_shift_in_r²SCAN_eV": 0.7, "of_which_the_change_from_the_perfect_film_eV": 0.36, "shift_with_the_hole_eV": {"r²SCAN": 0.17, "LAK": 0.18, "HSE06": 0.16}}, {"line": "In 3d of atom 39", "is": "a metal with a share of the trapped electrons", "neighbours": "O at 2.07, 2.11 and 2.16 Å; nearest metal In at 2.69 Å", "from_the_defect_Å": 4.13, "in_the_perfect_film": "O at 2.02, 2.04, 2.05 and 2.12 Å; nearest metal In at 3.15 Å", "moved_from_there_Å": 0.38, "s_electrons_gained_in_r²SCAN": 0.1, "initial-state_shift_in_r²SCAN_eV": 0.45, "of_which_the_change_from_the_perfect_film_eV": 0.49, "shift_with_the_hole_eV": {"r²SCAN": -0.05, "LAK": -0.08, "HSE06": -0.06}}], "other_atoms_within_4_Å": {"columns": "the atom (and its neighbours), its distance from the defect in Å, its initial-state shift in r²SCAN, and the change in that from the perfect film, in eV", "rows": ["O 136 (In2Ga) 1.56 -0.23 -0.39", "In 35 (5 O) 2.44 0.46 -0.07", "In 12 (5 O) 2.45 0.29 -0.01", "In 0 (5 O) 2.55 0.10 0.04", "O 154 (In3Ga) 2.70 0.12 -0.04", "O 169 (In2Ga) 2.72 0.26 -0.15", "O 98 (In4) 2.81 -0.03 -0.19", "O 72 (In2Ga) 2.82 0.07 -0.29", "Ga 57 (4 O) 3.03 -0.14 -0.17", "O 119 (In3Zn) 3.20 0.45 0.06", "In 22 (5 O) 3.26 0.09 -0.04", "O 74 (InGa2) 3.38 0.23 -0.34", "O 87 (In2Zn) 3.77 -0.61 -0.01", "O 143 (In3) 3.82 0.10 0.04", "In 29 (5 O) 3.88 0.09 0.12", "Ga 48 (4 O) 3.91 -0.08 -0.15", "O 106 (In3) 3.98 -0.51 -0.05"]}, "initial-state_shifts_in_r²SCAN_of_the_cell's_101_O_other_than_a_hydroxyl's": {"mean_change_from_the_perfect_film_of_the_10_within_4_Å_eV": -0.14, "greatest_eV": {"here": 0.71, "at_the_same_sites_in_the_perfect_film": 0.9}, "number_over_+0.8_eV": {"here": 0, "at_the_same_sites_in_the_perfect_film": 1}}, "rough_addition_to_the_shifts_beside_the_defect_if_it_were_alone,_with_no_background_or_free_carriers,_as_a_point_charge_in_the_film's_calculated_static_permittivity_eV": -0.18, "mean_seconds_for_one_hole_on_16_vCPUs,_with_the_last_two_starting_from_r²SCAN's_orbitals": {"the start in PBEsol": 240, "r²SCAN": 454, "LAK": 576, "HSE06": 2653}, "run_times": ["r²SCAN ground state, with core levels and field gradients, in VASP, 2 runs (174 to 175 atoms): 475 to 817 s each on 16 vCPUs (AMD EPYC, Intel Xeon).", "single points with a core hole in r²SCAN, then LAK, then HSE06, in VASP, 3 runs (175 atoms): 3,643 to 4,387 s each on 16 vCPUs (AMD EPYC, Intel Xeon).", "LAK ground state, with core levels and field gradients, in VASP (175 atoms): 1,116 s on 16 vCPUs (AMD EPYC).", "HSE06 ground state, with core levels and field gradients, in VASP (175 atoms): 4,342 s on 16 vCPUs (Intel Xeon)."]}